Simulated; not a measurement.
{"subject": "Ge with In on 0.463% of the Ge sites (2.0×10²⁰ cm⁻³)", "series": ["Dopants on 0.463% of the Ge sites of Ge (2.0×10²⁰ cm⁻³)", "In in Ge"], "host": {"name": "Ge", "space_group": "Fd-3m", "conventional_vectors_ang": {"a": [5.676, 0.0, 0.0], "b": [0.0, 5.676, 0.0], "c": [0.0, 0.0, 5.676]}, "about": "Its lattice was relaxed beforehand in our DFT code, with r²SCAN. Its conduction edge is taken at L, whose valleys hold nearly all of its electrons, though at this lattice most of these methods put the valley at Γ a little lower.", "conduction_edge_at": "L", "valence_edge_at": "Γ"}, "cell": {"about": "One neutral dopant in a periodic cell with the undoped lattice, so the dopants form an ordered array, all of them substitutional, with no pairs, clusters or compensating defects. It doesn't show whether so much can be dissolved, or how much of it would be active in a real sample. In particular, one neutral dopant can't form a negative DX centre by taking another's electron.", "formula": "Ge215In", "nearest_dopants_apart_ang": 17.0, "vectors_ang": [[17.029, 0.0, 0.0], [0.0, 17.029, 0.0], [0.0, 0.0, 17.029]]}, "structure": {"method": "r²SCAN in VASP 6.6.1 (our patched build), on a k-mesh of 3×3×3, through Γ, with our own optimiser. PBEsol first relaxed 6 starts with no symmetry in a cell of 64 atoms: the dopant on its site, with its neighbours moved out or in, with a bond broken in either of two ways, and shaken. r²SCAN then relaxed the lowest few there, each with the symmetry that it nearly had, and the best once more with no symmetry and a bond stretched. The lowest, and up to three others that might be lower at this concentration, were then relaxed in this cell. A form with less symmetry is taken only if it's lower by about 0.03 eV. In r²SCAN, a dopant whose valence differs from the replaced atom's began with a moment, and unless one is given lost it, or was lower without it. A hybrid's own relaxation, which wasn't run, might trap a carrier that this leaves free.", "site": "Ge site, beside 4 Ge", "point_group": "-43m", "keeps_the_site's_symmetry": true, "dopant's_move_ang": 0.0, "bonds_ang": ["Ge 2.561", "Ge 2.561", "Ge 2.561", "Ge 2.561"], "the_replaced_atom's_bonds_ang": ["Ge 2.458", "Ge 2.458", "Ge 2.458", "Ge 2.458"], "atoms_near_the_dopant_ang": ["In 0.000 0.000 0.000", "Ge -1.479 -1.479 -1.479", "Ge -1.479 1.479 1.479", "Ge 1.479 -1.479 1.479", "Ge 1.479 1.479 -1.479", "Ge -0.021 2.859 2.860", "Ge 0.021 2.859 -2.860", "Ge 0.021 -2.860 2.860", "Ge -0.021 -2.859 -2.860", "Ge 2.860 -0.021 2.860", "Ge 2.860 0.021 -2.860", "Ge 2.860 2.860 -0.021", "Ge 2.860 -2.860 0.021", "Ge -2.860 0.021 2.860", "Ge -2.860 -0.021 -2.860", "Ge -2.860 2.859 0.021", "Ge -2.860 -2.859 -0.021"]}, "lattice_strain": {"method": "r²SCAN in VASP 6.6.1 (our patched build): the doped cell's stress, less the undoped cell's and corrected for the plane waves' cutoff and the forces left on its atoms, over the host's stiffness. This is the strain that would free the cell, to first order, averaged over the dopant's orientations. It includes the free carriers' own effect. The bands below are at the undoped lattice, and the gap's further change is the undoped host's under this strain, in r²SCAN.", "known_error": "Against measured lattices, for 17 dopants in Si, Ge, diamond, GaAs, GaSb and two oxides, the median error in the strain over the dopants' density was 0.25 Å³, or 9%, with every sign right, which passed our check. In those oxides, Nb's in SrTiO₃ was 1% too large, and Sn's in In₂O₃ 37% too small. It has no layered host.", "mean_linear_strain_percent": 0.073, "linear_strain_over_the_dopants'_density_ang3": 3.61, "gap's_further_change_eV": -0.007}, "bands": {"method": "Each method is a self-consistent run in VASP 6.6.1 (our patched build) on the structure above, with a Gaussian smearing of 0.08 eV and no spin–orbit coupling. Our own script unfolds its orbitals by projecting them on the host's Bloch states. A doped cell's band edge is where most of the weight of the host's edge state has gone, so the dopant's own states may lie in the gap beyond it. Where the dopant splits degenerate states, an edge or valley is the mean of those that fold onto one k-point of the cell. Changes are from the same cell with no dopant, and an edge's own shift is against the mean potential at the cores of the host's atoms beyond the dopant's neighbours. A share on an atom is that of the weight within all the atoms' spheres. Carriers count as free where over half of their orbital (or 35%, if that gives a whole number of them) lies on the host's few states nearest the edge, or nearly all on its nearest dozen, and the edge itself holds some. Two filled orbitals that share one such state evenly count as one. The plane waves reach 330 eV, with the PAW files Ge_GW and In_d_GW. The undoped host's Fermi surface for that many carriers comes from fine k-meshes of its primitive cell, in the same method, at 0 K, and gives the rigid bands' values. The unfolded band's shift and slope at 4 pairs of k-points then give the values with the dopant, and those with the same carriers in a uniform background in its place. Those points lie away from the array's Bragg planes, on HSE06's surface for the nearest of 0.5, 1, 2 or 3 carriers in the cell. An ordered array also slows an orbital just by mixing in the host's states that it folds nearby, as a random alloy wouldn't. So the slope is divided by that which the same mixture of up to 14 of the nearest would have in the rigid bands. The Fermi level and the edges keep the array's repulsion between those states, except among nearly level ones, whose mean is taken. The optical mass is ne²/ε₀ωp², with ωp unscreened, so a measured plasma edge lies lower by about √ε∞. It has no enhancement by phonons. None of these functionals has the carriers' dynamical screening, which narrows a real doped crystal's gap, and only the hybrid has part of their exchange. The absorption edge is the lowest vertical transition that the carriers don't block, whether or not it's allowed, with no excitons or band tails. The band that holds no carriers is taken to shift as its edge does. The array folds host states near the valence edge onto each other, and the dopant's self-consistent potential mixes them. The scattering potential is the root-mean-square matrix element between those that first become nearly level, about 0.16 eV from the edge and 0.37 Å⁻¹ apart, times the cell's volume. Where a second band is nearly level at the same wavevector, the mean includes the element with it too, which may be zero by symmetry. In the Born approximation the rate of scattering between them goes as its square. It isn't a mobility, and says nothing of scattering between other states. It's left out where the dopant mixes them strongly with further levels.", "known_error": "The masses missed our check against measured plasma energies: for 10 pairs of host and dopant, HSE06's median error was 32%, and the meta-GGAs' 19 to 34%. In HSE06, Mo in In₂O₃ got no mass, and counts as a miss. P in Ge was within 1%, Sn in In₂O₃ about 10% too light, C in GaAs 45% too heavy, and Nb in SrTiO₃ 65% too light. Two labs' masses for Al in ZnO themselves differ by a factor of 1.8. The rise of the absorption edge, or of the Fermi level over the valence edge, missed our check: for 10 donors in oxides and GaN, HSE06's was always above the measured one, by a median of 0.24 eV, or 82%, and the meta-GGAs' by 0.23 to 0.29 eV. It had the right order in 39 of the 41 pairs of one lab's samples that differ by over 0.05 eV. The gap's narrowing by carriers missed our check: for Si in β-Ga₂O₃ and Zn in GaAs, HSE06 gave only about 12% of that inferred from measurements, and the meta-GGAs about 5%. In our tests on F in ZnO and Al in Si, a cutoff of 620 eV with finer grids moved the meta-GGAs' change of gap, Fermi level and mass by at most 1%. For Al in 54 atoms of Si, a finer k-mesh moved HSE06's by 3%, 1% and under 1%. The array's shape matters. For 147 dopants in two shapes of cell, scaled to one concentration, r²SCAN's change of gap differed by a median of 0.012 eV (28% of it), and for one in ten by over 0.04 eV, or more than its own size. Between two shapes of cell, for 120 donors and acceptors in r²SCAN, the dopant's effect on the Fermi level differed by a median of 0.006 eV (2% of its depth), and for one in ten by over 0.04 eV (9%). Its effect on the mass differed by under 4% of the mass for nine in ten.", "r²SCAN, a meta-GGA": {"k_mesh": "3×3×3, through Γ", "spin": "It was run without spin.", "outcome": "Each dopant gives 1 free hole to the host's valence band, or 2.0×10²⁰ cm⁻³.", "undoped_gap_eV": 0.448, "gap_change_eV": -0.023, "conduction_edge": {"shift_eV": 0.021, "weight_kept_percent": 99, "on_the_dopant_percent": 0.3, "split_between": [{"shift_eV": 0.011, "weight_percent": 75}, {"shift_eV": 0.055, "weight_percent": 24}]}, "valence_edge": {"shift_eV": 0.044, "weight_kept_percent": 96, "on_the_dopant_percent": 1.4}, "next_valleys": [{"band": "conduction", "at": "Γ", "from_the_edge_when_undoped_eV": -0.062, "change_eV": 0.004}, {"band": "conduction", "at": "0.81 of the way from Γ to X", "from_the_edge_when_undoped_eV": 0.346, "change_eV": -0.007}], "free_holes": {"with_the_dopant": {"fermi_level_below_the_valence_edge_eV": 0.148, "fermi_level_below_the_conduction_edge_eV": 0.573, "optical_mass_in_electron_masses": 0.255, "unscreened_plasma_energy_eV": 1.05}, "undoped_in_a_uniform_background": {"gap_change_eV": 0.002, "fermi_level_below_the_valence_edge_eV": 0.153, "absorption_edge's_rise_eV": 0.286, "optical_mass_in_electron_masses": 0.251, "unscreened_plasma_energy_eV": 1.05}, "undoped_with_rigid_bands": {"fermi_level_below_the_valence_edge_eV": 0.153, "absorption_edge's_rise_eV": 0.287, "optical_mass_in_electron_masses": 0.251, "unscreened_plasma_energy_eV": 1.05, "states_at_the_fermi_level_per_eV_cm3": 2.1e+21}, "rigid_bands'_change_with_spin_orbit_coupling": {"fermi_level's_depth_eV": 0.084, "optical_mass_percent": 21}}, "band_at_the_fermi_surface": {"slope_over_the_undoped_band's": 0.99, "at_each_pair_of_k_points": [0.99, 0.99, 0.99, 0.98], "with_only_the_seven_nearest_put_down_to_the_array": 0.98, "with_the_array's_own_slowing": 0.96, "weight_kept_percent": 92, "on_the_dopant_percent": 1.8, "mostly_in_its_shell": "p", "on_the_replaced_atom_when_undoped_percent": 0.5}, "scattering_potential_for_holes_eV_ang3": 120.0, "notes": ["It's given no absorption edge with the dopant, since the conduction band wasn't followed at that transition's k-point.", "In this method the undoped conduction band has another state 0.06 eV further into the gap than the edge that is followed, and so a narrower gap than is given."]}, "TASK, a meta-GGA made for band gaps": {"k_mesh": "3×3×3, through Γ", "spin": "It was run without spin.", "outcome": "Each dopant gives 1 free hole to the host's valence band, or 2.0×10²⁰ cm⁻³.", "undoped_gap_eV": 0.785, "gap_change_eV": -0.028, "conduction_edge": {"shift_eV": 0.022, "weight_kept_percent": 99, "on_the_dopant_percent": 0.2, "split_between": [{"shift_eV": 0.011, "weight_percent": 74}, {"shift_eV": 0.056, "weight_percent": 24}]}, "valence_edge": {"shift_eV": 0.05, "weight_kept_percent": 96, "on_the_dopant_percent": 1.4}, "next_valleys": [{"band": "conduction", "at": "Γ", "from_the_edge_when_undoped_eV": -0.077, "change_eV": 0.006}, {"band": "conduction", "at": "0.81 of the way from Γ to X", "from_the_edge_when_undoped_eV": 0.439, "change_eV": -0.008}], "free_holes": {"with_the_dopant": {"fermi_level_below_the_valence_edge_eV": 0.163, "fermi_level_below_the_conduction_edge_eV": 0.921, "optical_mass_in_electron_masses": 0.235, "unscreened_plasma_energy_eV": 1.09}, "undoped_in_a_uniform_background": {"gap_change_eV": 0.002, "fermi_level_below_the_valence_edge_eV": 0.169, "absorption_edge's_rise_eV": 0.306, "optical_mass_in_electron_masses": 0.231, "unscreened_plasma_energy_eV": 1.1}, "undoped_with_rigid_bands": {"fermi_level_below_the_valence_edge_eV": 0.17, "absorption_edge's_rise_eV": 0.307, "optical_mass_in_electron_masses": 0.231, "unscreened_plasma_energy_eV": 1.1, "states_at_the_fermi_level_per_eV_cm3": 1.9e+21}}, "band_at_the_fermi_surface": {"slope_over_the_undoped_band's": 0.98, "at_each_pair_of_k_points": [0.99, 0.98, 0.98, 0.98], "with_only_the_seven_nearest_put_down_to_the_array": 0.98, "with_the_array's_own_slowing": 0.96, "weight_kept_percent": 92, "on_the_dopant_percent": 1.8, "mostly_in_its_shell": "p", "on_the_replaced_atom_when_undoped_percent": 0.5}, "scattering_potential_for_holes_eV_ang3": 130.0, "notes": ["It's given no absorption edge with the dopant, since the conduction band wasn't followed at that transition's k-point.", "In this method the undoped conduction band has another state 0.08 eV further into the gap than the edge that is followed, and so a narrower gap than is given."]}, "LAK, a meta-GGA made for gaps and bonding": {"k_mesh": "3×3×3, through Γ", "spin": "It was run without spin.", "outcome": "Each dopant gives 1 free hole to the host's valence band, or 2.0×10²⁰ cm⁻³.", "undoped_gap_eV": 0.754, "gap_change_eV": -0.03, "conduction_edge": {"shift_eV": 0.021, "weight_kept_percent": 99, "on_the_dopant_percent": 0.2, "split_between": [{"shift_eV": 0.011, "weight_percent": 75}, {"shift_eV": 0.054, "weight_percent": 24}]}, "valence_edge": {"shift_eV": 0.051, "weight_kept_percent": 95, "on_the_dopant_percent": 1.7}, "next_valleys": [{"band": "conduction", "at": "Γ", "from_the_edge_when_undoped_eV": 0.032, "change_eV": 0.001}, {"band": "conduction", "at": "0.81 of the way from Γ to X", "from_the_edge_when_undoped_eV": 0.301, "change_eV": -0.006}], "free_holes": {"with_the_dopant": {"fermi_level_below_the_valence_edge_eV": 0.143, "fermi_level_below_the_conduction_edge_eV": 0.867, "optical_mass_in_electron_masses": 0.265, "unscreened_plasma_energy_eV": 1.03}, "undoped_in_a_uniform_background": {"gap_change_eV": 0.001, "fermi_level_below_the_valence_edge_eV": 0.15, "absorption_edge's_rise_eV": 0.269, "optical_mass_in_electron_masses": 0.26, "unscreened_plasma_energy_eV": 1.04}, "undoped_with_rigid_bands": {"fermi_level_below_the_valence_edge_eV": 0.15, "absorption_edge's_rise_eV": 0.272, "optical_mass_in_electron_masses": 0.26, "unscreened_plasma_energy_eV": 1.04, "states_at_the_fermi_level_per_eV_cm3": 2.1e+21}}, "band_at_the_fermi_surface": {"slope_over_the_undoped_band's": 0.98, "at_each_pair_of_k_points": [0.98, 0.98, 0.98, 0.98], "with_only_the_seven_nearest_put_down_to_the_array": 0.97, "with_the_array's_own_slowing": 0.94, "weight_kept_percent": 90, "on_the_dopant_percent": 2.1, "mostly_in_its_shell": "p", "on_the_replaced_atom_when_undoped_percent": 0.5}, "scattering_potential_for_holes_eV_ang3": 130.0, "notes": ["It's given no absorption edge with the dopant, since the conduction band wasn't followed at that transition's k-point."]}, "no_result": {"HSE06": "It wasn't run in this cell."}, "agreement": "The methods agree on the number of free carriers. At the undoped lattice the gap narrows in r²SCAN, TASK and LAK. Against the rigid bands', the optical mass changes by no more than 8% in r²SCAN, TASK and LAK."}, "run_times": ["PBEsol relaxation of a doped cell in VASP, 6 runs (64 atoms): 211 to 295 s each on 8 vCPUs (AMD EPYC, Intel Xeon).", "r²SCAN relaxation of a doped cell in VASP (64 atoms): 599 s on 16 vCPUs (AMD EPYC).", "r²SCAN relaxation of a doped cell in VASP, 2 runs (64 to 216 atoms): 965 to 2,473 s each on 32 vCPUs (AMD EPYC).", "r²SCAN bands of the doped cell in VASP (216 atoms): 2,255 s on 32 vCPUs (Intel Xeon).", "r²SCAN bands of the undoped cell in VASP (216 atoms): 2,544 s on 32 vCPUs (Intel Xeon).", "r²SCAN bands of the undoped cell with carriers in a uniform background in VASP (216 atoms): 2,315 s on 32 vCPUs (Intel Xeon).", "TASK bands of the doped cell in VASP (216 atoms): 4,398 s on 32 vCPUs (AMD EPYC).", "TASK bands of the undoped cell in VASP (216 atoms): 3,179 s on 32 vCPUs (Intel Xeon).", "TASK bands of the undoped cell with carriers in a uniform background in VASP (216 atoms): 3,436 s on 32 vCPUs (AMD EPYC).", "LAK bands of the doped cell in VASP (216 atoms): 3,634 s on 32 vCPUs (AMD EPYC).", "LAK bands of the undoped cell in VASP (216 atoms): 3,283 s on 32 vCPUs (AMD EPYC).", "LAK bands of the undoped cell with carriers in a uniform background in VASP (216 atoms): 2,224 s on 32 vCPUs (AMD EPYC).", "r²SCAN stress of the doped cell in VASP (216 atoms): 2,335 s on 32 vCPUs (AMD EPYC).", "r²SCAN stress of the undoped cell in VASP (216 atoms): 2,072 s on 32 vCPUs (AMD EPYC)."]}